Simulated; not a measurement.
{"series": "Core levels of the products of the adsorption of the compounds MMe3 on bare GaAs(110)", "what_changes": "the central atom M", "about": "These values are gathered from the members' own records, and the series may have further members that aren't given here. A pair of members is compared in the methods that have both. The methods disagree on it if two put it in opposite orders, each by more than any stated margin, and it's otherwise too close to tell if one is within that margin. Signs are counted likewise. A percentage is null where the mean size is within the margin. Agreement between methods doesn't show that they're right.", "quantities": [{"quantity": "shift of the named atom's line from the free molecule's, in eV", "methods_and_checks": ["Plane-wave PAW DFT in VASP 6.6.1, as the difference of total energies with and without a core hole, corrected on a surface for the hole's periodic images. Each functional takes the same structure, which r²SCAN+rVV10 in our DFT code relaxed, mostly from a learned potential's proposal. Each element's binding energies are tied to one measured line, so the functionals' agreement on their size shows little, and it's their changes between members that test them. The runs have a frozen core, and on our test molecules r²SCAN's 2p shifts of Al, Si, P and S were on average 6 to 7% larger than all-electron PySCF's, by up to 0.6 eV, and some metals' were off by as large a share or more. A small shift whose initial- and final-state parts nearly cancel can be off by a larger one. A member with unlike atoms of an element gives the sort that its note names. Unless the quantity names an element, that atom can be of another element from one member to the next, as the one that binds comes first. Outside metals each face has its own zero, its vacuum level, so a change of binding energy between faces includes that of their potentials, and spectra wouldn't show it as it stands. Members can differ in their site and coverage, and their own records have the known errors."], "members": [{"member": "GaMe3", "note": "2p3/2 of Ga in C2H6Ga, bonded to 2 C, and to As of the surface; counted from free GaMe3's Ga bonded to 3 C; its sort is unchecked against measurements", "r²SCAN": -0.76, "HSE06": -0.74, "PBEsol": -0.89}, {"member": "InMe3", "note": "3d5/2 of In in C2H6In, bonded to 2 C, and to As of the surface; counted from free InMe3's In bonded to 3 C; its sort is unchecked against measurements", "r²SCAN": -0.75, "HSE06": -0.76, "PBEsol": -0.91}], "agreement": {"margin": 0.1, "all methods": {"on_each_member's_sign": {"agree": 2, "disagree": 0}, "on_each_pair's_order": {"agree": 0, "disagree": 0, "too_close_to_tell": 1}}, "HSE06 against r²SCAN": {"on_each_member's_sign": {"agree": 2, "disagree": 0}, "on_each_pair's_order": {"agree": 0, "disagree": 0, "too_close_to_tell": 1}, "mean_difference": 0.005, "mean_absolute_difference_as_percent_of_the_mean_size": 2.0, "mean_absolute_difference_in_changes_between_members_as_percent_of_their_mean_size": null}, "PBEsol against r²SCAN": {"on_each_member's_sign": {"agree": 2, "disagree": 0}, "on_each_pair's_order": {"agree": 0, "disagree": 0, "too_close_to_tell": 1}, "mean_difference": -0.145, "mean_absolute_difference_as_percent_of_the_mean_size": 19.2, "mean_absolute_difference_in_changes_between_members_as_percent_of_their_mean_size": null}}}, {"quantity": "C 1s binding energy from the clean face's vacuum level, in eV", "methods_and_checks": ["Plane-wave PAW DFT in VASP 6.6.1, as the difference of total energies with and without a core hole, corrected on a surface for the hole's periodic images. Each functional takes the same structure, which r²SCAN+rVV10 in our DFT code relaxed, mostly from a learned potential's proposal. Each element's binding energies are tied to one measured line, so the functionals' agreement on their size shows little, and it's their changes between members that test them. The runs have a frozen core, and on our test molecules r²SCAN's 2p shifts of Al, Si, P and S were on average 6 to 7% larger than all-electron PySCF's, by up to 0.6 eV, and some metals' were off by as large a share or more. A small shift whose initial- and final-state parts nearly cancel can be off by a larger one. A member with unlike atoms of an element gives the sort that its note names. Unless the quantity names an element, that atom can be of another element from one member to the next, as the one that binds comes first. Outside metals each face has its own zero, its vacuum level, so a change of binding energy between faces includes that of their potentials, and spectra wouldn't show it as it stands. Members can differ in their site and coverage, and their own records have the known errors."], "members": [{"member": "GaMe3", "note": "1s of C in CH3, bonded to 3 H, and to Ga of the surface; its sort is unchecked against measurements", "r²SCAN": 288.03, "HSE06": 288.01, "PBEsol": 288.11}, {"member": "InMe3", "note": "1s of C in CH3, bonded to 3 H, and to Ga of the surface; its sort is unchecked against measurements", "r²SCAN": 288.02, "HSE06": 288.0, "PBEsol": 288.1}], "agreement": {"margin": 0.1, "all methods": {"on_each_member's_sign": {"agree": 2, "disagree": 0}, "on_each_pair's_order": {"agree": 0, "disagree": 0, "too_close_to_tell": 1}}, "HSE06 against r²SCAN": {"on_each_member's_sign": {"agree": 2, "disagree": 0}, "on_each_pair's_order": {"agree": 0, "disagree": 0, "too_close_to_tell": 1}, "mean_difference": -0.02, "mean_absolute_difference_as_percent_of_the_mean_size": 0.0, "mean_absolute_difference_in_changes_between_members_as_percent_of_their_mean_size": null}, "PBEsol against r²SCAN": {"on_each_member's_sign": {"agree": 2, "disagree": 0}, "on_each_pair's_order": {"agree": 0, "disagree": 0, "too_close_to_tell": 1}, "mean_difference": 0.08, "mean_absolute_difference_as_percent_of_the_mean_size": 0.0, "mean_absolute_difference_in_changes_between_members_as_percent_of_their_mean_size": null}}}, {"quantity": "shift from the substrate's own line, of a surface atom that the species has changed, in eV", "methods_and_checks": ["Plane-wave PAW DFT in VASP 6.6.1, as the difference of total energies with and without a core hole, corrected on a surface for the hole's periodic images. Each functional takes the same structure, which r²SCAN+rVV10 in our DFT code relaxed, mostly from a learned potential's proposal. Each element's binding energies are tied to one measured line, so the functionals' agreement on their size shows little, and it's their changes between members that test them. The runs have a frozen core, and on our test molecules r²SCAN's 2p shifts of Al, Si, P and S were on average 6 to 7% larger than all-electron PySCF's, by up to 0.6 eV, and some metals' were off by as large a share or more. A small shift whose initial- and final-state parts nearly cancel can be off by a larger one. A member with unlike atoms of an element gives the sort that its note names. Unless the quantity names an element, that atom can be of another element from one member to the next, as the one that binds comes first. Outside metals each face has its own zero, its vacuum level, so a change of binding energy between faces includes that of their potentials, and spectra wouldn't show it as it stands. Members can differ in their site and coverage, and their own records have the known errors."], "members": [{"member": "GaMe3", "note": "2p3/2 of surface Ga bonded to 3 As, and to C of the species; its sort is unchecked against measurements", "r²SCAN": -0.4, "HSE06": -0.41, "PBEsol": -0.36}, {"member": "InMe3", "note": "2p3/2 of surface Ga bonded to 3 As, and to C of the species; its sort is unchecked against measurements", "r²SCAN": -0.42, "HSE06": -0.43, "PBEsol": -0.37}], "agreement": {"margin": 0.1, "all methods": {"on_each_member's_sign": {"agree": 2, "disagree": 0}, "on_each_pair's_order": {"agree": 0, "disagree": 0, "too_close_to_tell": 1}}, "HSE06 against r²SCAN": {"on_each_member's_sign": {"agree": 2, "disagree": 0}, "on_each_pair's_order": {"agree": 0, "disagree": 0, "too_close_to_tell": 1}, "mean_difference": -0.01, "mean_absolute_difference_as_percent_of_the_mean_size": 2.4, "mean_absolute_difference_in_changes_between_members_as_percent_of_their_mean_size": null}, "PBEsol against r²SCAN": {"on_each_member's_sign": {"agree": 2, "disagree": 0}, "on_each_pair's_order": {"agree": 0, "disagree": 0, "too_close_to_tell": 1}, "mean_difference": 0.045, "mean_absolute_difference_as_percent_of_the_mean_size": 11.0, "mean_absolute_difference_in_changes_between_members_as_percent_of_their_mean_size": null}}}]}